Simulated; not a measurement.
{"formula": "ZrNi5P2", "space_group": "Immm", "property": "electric field gradients and quadrupole couplings", "method": {"name": "r²SCAN", "program": "our DFT code", "known_error": "In our tests on 74 crystals, 83 quadrupole couplings of various elements lay typically 10% from the measured ones, and within 25% four times in five, though small ones can be far off."}, "notes": ["The gradients are for atoms at rest. Vzz is the tensor's principal value of largest size. A coupling is the size of eQVzz/h, for the isotope's tabulated quadrupole moment Q (Stone, IAEA, INDC(NDS)-0833, 2021). A site's number counts its element's sites in the structure's order."], "caution": "Some of these results are doubtful; see the notes after them.", "values": {"sites": {"Zr": {"Vzz_1e21_V_per_m2": -2.52, "asymmetry": 0.93, "isotope": "91Zr", "quadrupole_coupling_size_MHz": 10.7, "highest_NQR_line_MHz": 2.87}, "Ni1": {"Vzz_1e21_V_per_m2": -1.72, "asymmetry": 0.02, "Vzz_axis": "along a", "isotope": "61Ni", "quadrupole_coupling_size_MHz": 6.75, "highest_NQR_line_MHz": 3.37}, "Ni2": {"Vzz_1e21_V_per_m2": 2.68, "asymmetry": 0.94, "Vzz_axis": "at 36° to its shortest bond (to P)", "isotope": "61Ni", "quadrupole_coupling_size_MHz": 10.5, "highest_NQR_line_MHz": 5.96}, "P": {"Vzz_1e21_V_per_m2": 1.97, "asymmetry": 0.09}}}, "structure": {"cell": {"a": 3.578, "b": 6.382, "c": 8.511}, "sites": [["Zr", "2a", 0, 0, 0], ["Ni", "2d", 0.5, 0, 0.5], ["Ni", "8l", 0, 0.1923, 0.35], ["P", "4j", 0.5, 0, 0.2482]], "relaxed_in": "r²SCAN", "starting_structure": "a calculated one from the Alexandria database"}, "ground_state": {"method": "r²SCAN", "program": "our DFT code", "energy_above_hull_meV_per_atom": 58, "magnetic_order": "none"}, "notes_on_the_results": {"notes": ["By Löwdin's projections, Ni1's d orbitals hold 8.90 electrons, and dxy + dx²−y² − (dxz + dyz)/2 − dz² is −0.04, with z along the axis of Vzz; Ni2's d orbitals hold 8.89 electrons, and dxy + dx²−y² − (dxz + dyz)/2 − dz² is +0.13, with z along the axis of Vzz. These counts move charge from anions to cations, so they compare only between sites with like neighbours, and to about 0.03 electron. A positive imbalance makes Vzz more positive, but uneven p orbitals, which aren't counted, often outweigh it.", "The gradient at Ni1 and Ni2 is less sure than the known error says. In our repeats of gradients over 0.3 × 10²¹ V/m² that passed our other checks, our DFT code's and VASP's sizes differed by over a quarter at 17 of 48 sites of Ni and 12 of 44 of Ir, against 4% of all others.", "At Zr and P, a coarser mesh of k-points may change the gradient by up to a quarter, or by 0.04 × 10²¹ V/m² where it is small.", "Where the asymmetry is near 1, Vzz's sign and axis say little."]}, "run_times": {"this_property": ["Our DFT code, r²SCAN single point with electric field gradients, 2 runs (8 atoms): 9 s (2,160 k-points) and 23 s (4,320 k-points) on 16 vCPUs (AMD EPYC).", "Our DFT code, r²SCAN single point (8 atoms, 864 k-points): 27 s on 4 vCPUs (AMD EPYC).", "Together these used 10 vCPU-minutes."]}}